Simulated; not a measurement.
{"formula": "SeS2", "space_group": "P1", "property": "piezoelectric response", "method": {"name": "r²SCAN+rVV10, from the Berry phases and stresses of strained cells, the Born charges and the vibrations at Γ, at 0 K, with the response to a field in r²SCAN", "program": "dft", "known_error": "In our tests of r²SCAN on three crystals like wurtzite, d₃₃ was 2 to 20% from the measured one, and a soft crystal's coefficients, or those whose electrons' and atoms' parts largely cancel, can be much further off."}, "notes": ["The coefficients are the independent ones of one domain, in Voigt's notation, with x along a and y in the plane of a and b. e is for a held strain, and d for a free crystal.", "The remaining notes are on the crystal's structure and ground state.", "The gap in r²SCAN+rVV10 is typically 20 to 30% too narrow, by our tests."], "structure": {"cell": {"a": 4.532, "b": 6.285, "c": 6.257, "alpha": 78.89, "beta": 88.56, "gamma": 69.65}, "sites": [["Se", "1a", 0, 0, 0], ["Se", "1a", 0.0176, 0.0066, 0.3744], ["S", "1a", 0.1636, 0.3077, 0.3815], ["S", "1a", 0.5703, 0.2996, 0.8747], ["S", "1a", 0.7155, 0.5695, 0.7451], ["S", "1a", 0.752, 0.5701, 0.4123]], "relaxed_in": "r²SCAN+rVV10", "starting_structure": "a calculated one from the Alexandria database"}, "values": {"largest_longitudinal_e_C_per_m2": 0.17, "largest_longitudinal_d_pC_per_N": 10.6, "largest_shear_d_pC_per_N": 14.0, "size_of_hydrostatic_d_pC_per_N": 4.1, "largest_longitudinal_g_mV_m_per_N": 204, "largest_thickness_coupling_k2_percent": 2.8, "largest_shear_thickness_coupling_k2_percent": 1.7, "largest_clamped_film_e31f_C_per_m2": 0.08, "largest_harvesting_figure_GPa": 0.2, "e_C_per_m2": {"e11": 0.03, "e12": 0.08, "e13": 0.02, "e14": -0.02, "e15": 0.0, "e16": 0.03, "e21": 0.03, "e22": 0.12, "e23": -0.02, "e24": 0.0, "e25": -0.03, "e26": 0.05, "e31": 0.0, "e32": 0.0, "e33": 0.0, "e34": 0.02, "e35": -0.02, "e36": -0.02}, "d_pC_per_N": {"d11": -1.4, "d12": 5.0, "d13": -0.6, "d14": -3.3, "d15": -0.4, "d16": 4.4, "d21": -2.9, "d22": 8.1, "d23": -2.4, "d24": -1.7, "d25": -3.3, "d26": 6.6, "d31": -0.6, "d32": 0.0, "d33": 0.7, "d34": 2.8, "d35": -2.6, "d36": -3.8}}, "ground_state": {"method": "r²SCAN+rVV10", "program": "dft", "energy_above_hull_meV_per_atom": 45, "magnetic_order": "none"}, "notes_on_the_results": {"notes": ["Elastic constants, with the atoms free and no field: C₁₁ = 11.7, C₁₂ = 9.8, C₁₃ = 6.2, C₂₂ = 20.1, C₂₃ = 5.5, C₃₃ = 22.5, C₄₄ = 8.9, C₅₅ = 8.7 and C₆₆ = 6.4 GPa, among others.", "The longitudinal e is largest in size along (x, y, z) = (0.47, 0.87, −0.13), at +0.17 C/m². Of that, +0.06 comes from the electrons with the atoms held, and +0.11 from the atoms' shifts, to which the vibration at 207 cm⁻¹ (80% S and 20% Se, by kinetic energy) gives +0.08.", "A plate's most nearly longitudinal thickness vibration has a coupling k² of up to 2.8%, with the plate's normal along (x, y, z) = (0.54, 0.83, −0.12). Along it, the static permittivity with the cell held is 5.5, and the stiffness against stretching is 21 GPa. A shear thickness vibration's k² is up to 1.7%, with the normal along (x, y, z) = (−0.37, −0.69, 0.62). Its motion is along (x, y, z) = (0.43, 0.62, 0.66), with an e of 0.09 C/m² in size and a stiffness at zero field of 8.8 GPa. The static permittivity along that normal is 5.8.", "In a film that its substrate holds in the plane, the transverse coefficient e₃₁,f, which is the charge on its faces for a stretch in the plane, is up to 0.08 C/m² in size, with the film's normal along (x, y, z) = (0.66, 0.39, 0.64). With that normal, e₃₁,f is +0.08 C/m² for a stretch along (x, y, z) = (0.11, 0.80, −0.59), against +0.03 for one across that. Of the +0.08, +0.01 comes from the electrons with the atoms held, and +0.07 from the atoms' shifts, to which the vibration at 207 cm⁻¹ (80% S and 20% Se, by kinetic energy) gives +0.05. The harvesting figure e₃₁,f²/ε is up to 0.2 GPa, with the normal along (x, y, z) = (0.71, 0.35, 0.61), where the film's relative permittivity is 5.3.", "In size, the largest longitudinal d is 10.6 pC/N, along (x, y, z) = (0.36, 0.92, −0.15). The largest voltage coefficient g of a plate with electrodes on its faces, which is d over the free crystal's permittivity, both along its normal, is 204 mV m/N, along (x, y, z) = (0.39, 0.91, −0.15). The largest shear coefficient of any cut is 14.0 pC/N in size, with the field along (x, y, z) = (0.76, 0.63, 0.17), and the shear in a plane that contains the field. The hydrostatic coefficient, which is the polarisation that an equal pressure on all sides gives, is 4.1 pC/N in size."]}, "run_times": {"this_property": ["r²SCAN+rVV10 finite-difference Γ-point phonons with their ground state (6 atoms, 96 k-points): 47 s on 16 vCPUs (AMD EPYC).", "r²SCAN DFPT permittivity and Born charges with their ground state (6 atoms, 96 k-points, further k-points of its own for the field's response): 19 s on 16 vCPUs (AMD EPYC).", "r²SCAN+rVV10 single point with Berry-phase polarisation, 13 runs (6 atoms, 96 k-points): 37 to 47 s each on 4 vCPUs (AMD EPYC), summing to 9.4 min.", "Together these used 55 vCPU-minutes."]}}